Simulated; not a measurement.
{"formula": "La3RhNTe", "space_group": "P2_1/m", "property": "band gap", "method": {"name": "HSE06, without phonons or spin–orbit coupling", "program": "dft", "known_error": "In our tests HSE06 closed several narrow gaps, of up to 0.3 eV, and an optical one of 0.75 eV. A zero can also be false where the real crystal has a lower symmetry."}, "notes": ["The calculation keeps the crystal's symmetry, so it could miss a gap that needs orbitals or charges to order, or atoms to pair."], "values": {"band_gap_eV": 0.0, "band_gap_with_spin_orbit_eV": null}, "structure": {"cell": {"a": 9.191, "b": 4.201, "c": 9.584, "beta": 103.99}, "sites": [["La", "2e", 0.0668, 0.25, 0.3546], ["La", "2e", 0.3346, 0.25, 0.9796], ["La", "2e", 0.6237, 0.25, 0.345], ["Rh", "2e", 0.1522, 0.25, 0.6424], ["N", "2e", 0.5854, 0.25, 0.1047], ["Te", "2e", 0.6798, 0.25, 0.7251]], "relaxed_in": "r²SCAN+rVV10", "starting_structure": "a calculated one from the Alexandria database"}, "ground_state": {"method": "r²SCAN+rVV10", "program": "dft", "energy_above_hull_meV_per_atom": 112, "band_gap_eV": 0.0, "band_gap_with_spin_orbit_eV": 0.0, "magnetic_order": "none"}, "notes_on_the_results": {"notes": ["HSE06 with spin–orbit coupling wasn't run, since so plain a metal would have no gap with it either."]}, "run_times": {"this_property": ["HSE06 single point with band energies (12 atoms, 48 k-points, bands at 8 k-points): 55 s on 16 vCPUs (Intel Xeon).", "HSE06 single point (12 atoms, 48 k-points): 19 s on 16 vCPUs (AMD EPYC).", "Together these used 20 vCPU-minutes."]}}